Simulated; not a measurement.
{"formula": "La2MnZrS6", "space_group": "P2_1/c", "property": "orbital make-up of the electronic states", "method": {"name": "r²SCAN, with Löwdin's projections of the states", "program": "our DFT code", "known_error": "In our tests on 61 crystals, our DFT code and VASP agreed within 0.05 eV on a centre and 1 point on a share nine times in ten, but another choice of orbitals often changes a share by 10 to 60% of itself, and typically moves a centre by 0.1 eV, or by 0.3 for an early metal's d and 0.7 for a metal's p."}, "notes": ["Our DFT code projects the states on free atoms' orbitals, made orthogonal by Löwdin's method, and our own script averages over energy, so counts and shares are approximate.", "A shell's centre is the mean energy of the middle 80% of its filled states, over all its element's atoms, and its marks are the means around their 10% and 90% points. Its count includes its share of the bonds, so a formally empty shell has one too.", "The shares of the highest filled and the lowest empty state are means over any states that are degenerate with them. Those within 0.3 eV can differ, since a flatter band nearby can outweigh that state.", "The rest of the states lies in shells that aren't named, such as most elements' outer s, or in no orbital, as between the atoms. Most metals' empty p shells aren't projected on, so their neighbours' counts and shares take in part of that weight.", "The d shell of La is wide enough to take in part of the neighbours' states, so its weight in the filled states can be too high.", "The f shell of La is empty in the free atom, so its count is mixed in from other states, and its weight in the filled states depends much on the projection.", "r²SCAN puts the empty f levels of La too low, so their share of the lowest empty states can be too high.", "The remaining notes are on the crystal's structure and ground state.", "r²SCAN can choose the wrong magnetic order, or give one to a crystal that really has none."], "caution": "The crystal's structure or ground state is in some doubt; see the notes after the results.", "structure": {"cell": {"a": 6.564, "b": 7.227, "c": 11.515, "beta": 123.81}, "sites": [["La", "4e", 0.2122, 0.0958, 0.7467], ["Mn", "2a", 0, 0, 0], ["Zr", "2d", 0.5, 0, 0.5], ["S", "4e", 0.1252, 0.1863, 0.4435], ["S", "4e", 0.2632, 0.6914, 0.4418], ["S", "4e", 0.3657, 0.0314, 0.2472]], "relaxed_in": "r²SCAN", "starting_structure": "a calculated one from the Alexandria database"}, "values": {"filled_shells": {"La 5d": {"electrons_per_atom": 1.7, "centre_eV": null, "lower_mark_eV": null, "upper_mark_eV": -1.5}, "La 4f": {"electrons_per_atom": 0.2, "centre_eV": -1.92, "lower_mark_eV": -3.6, "upper_mark_eV": -0.9}, "Mn 3d": {"electrons_per_atom": 5.3, "centre_eV": -2.72, "lower_mark_eV": -4.1, "upper_mark_eV": -0.7}, "Zr 4d": {"electrons_per_atom": 2.6, "centre_eV": null, "lower_mark_eV": null, "upper_mark_eV": -1.6}, "S 3p": {"electrons_per_atom": 4.8, "centre_eV": -2.63, "lower_mark_eV": -4.3, "upper_mark_eV": -1.1}}, "shares_within_0.3_eV_of_the_valence_band_top_percent": {"S 3p": 56, "Mn 3d": 30, "Zr 4d": 5, "La 5d": 3, "La 4f": 1, "the rest": 5}, "shares_within_0.3_eV_of_the_conduction_band_bottom_percent": {"Zr 4d": 50, "La 5d": 13, "La 4f": 11, "S 3p": 11, "Mn 3d": 8, "the rest": 7}, "shares_of_the_highest_filled_state_percent": {"S 3p": 58, "Mn 3d": 30, "La 5d": 3, "Zr 4d": 2, "La 4f": 2, "the rest": 5}, "shares_of_the_lowest_empty_state_percent": {"Zr 4d": 53, "La 5d": 27, "S 3p": 8, "La 4f": 5, "the rest": 7}}, "ground_state": {"method": "r²SCAN", "program": "our DFT code", "energy_above_hull_meV_per_atom": 15, "magnetic_order": "antiferromagnetic"}, "notes_on_the_results": {"notes": ["Part of La 5d lies far down, among the s bands, which pull its lower mark down to −12.2 eV, and can pull its centre too, which comes out at −4.01 eV, so neither is given as a value.", "Part of Zr 4d lies far down, among the s bands, which pull its lower mark down to −10.5 eV, and can pull its centre too, which comes out at −3.77 eV, so neither is given as a value.", "Energies are from the valence-band top, and states are counted down to −12 eV, or −17 for La 5d, Zr 4d and S 3p. A shell may have gaps between its marks, so its centre is a mean and needn't be a level. Weight in a distant band can pull a mark far out, and the centre too.", "The remaining notes are on the crystal's structure and ground state.", "Without a U, the gap in r²SCAN of a compound with moments on an open d shell can be several times too narrow."]}, "run_times": {"this_property": ["Our DFT code, r²SCAN single point with density of states (40 atoms, 36 k-points, 225-point k-mesh for the density of states, spin-polarised): 4.7 min on 16 vCPUs (AMD EPYC)."]}}